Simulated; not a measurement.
{"formula": "BaHgBr6", "space_group": "P2/m", "property": "spin–orbit splittings at the band edges", "method": {"name": "r²SCAN with spin–orbit coupling", "program": "dft", "known_error": "In our tests on 11 semiconductors with no atom heavier than tellurium, r²SCAN's split-off energies were typically 5% under the measured ones (in Carrier and Wei, arXiv:cond-mat/0403409), while its gaps are usually too narrow, and its spin splittings have had only one test against measurement (Sakano et al., arXiv:1205.3005)."}, "notes": ["The bands, and so the gap, were made self-consistent with spin–orbit coupling, with no atom moved.", "The crystal has an inversion, which with time reversal keeps every level twofold, so no band's spins are split.", "Coordinates of k are in the reciprocal axes of the conventional cell.", "The remaining notes are on the crystal's structure and ground state.", "The gap of a halide in r²SCAN+rVV10 is typically 25 to 35% too narrow, by our tests."], "values": {"r²SCAN_gap_without_the_coupling_eV": 1.92, "r²SCAN_gap_with_the_coupling_eV": 1.88, "valence_top_at": "near k = (0.4, 0.5, −0.1)", "conduction_bottom_at": "near k = (0.23, 0, −0.25)", "valence_spin_splitting_meV": 0, "valence_spin_splitting_coefficient_α_eV_Å": 0, "conduction_spin_splitting_meV": 0, "conduction_spin_splitting_coefficient_α_eV_Å": 0}, "structure": {"cell": {"a": 7.774, "b": 4.811, "c": 7.836, "beta": 98.6}, "sites": [["Ba", "1a", 0, 0, 0], ["Hg", "1e", 0.5, 0.5, 0], ["Br", "2m", 0.127, 0, 0.4265], ["Br", "2m", 0.4026, 0, 0.2042], ["Br", "2n", 0.1941, 0.5, 0.819]], "relaxed_in": "r²SCAN+rVV10", "starting_structure": "a calculated one from the Alexandria database"}, "ground_state": {"method": "r²SCAN+rVV10", "program": "dft", "energy_above_hull_meV_per_atom": 74, "magnetic_order": "none"}, "notes_on_the_results": {"notes": ["Without the coupling, neither edge is a threefold level that lies clear of the other bands, so no split-off energy is given.", "The remaining notes are on the crystal's structure and ground state.", "The crystal's relaxation began in space group P-1 with 8 atoms in the primitive cell, and ended within 0.03 Å of the higher symmetry of space group P2/m."]}, "run_times": {"this_property": ["r²SCAN single point, 2 runs (8 atoms): 12 s (36 k-points) and 27 s (128 k-points) on 4 vCPUs (Intel Xeon).", "r²SCAN single point with band energies (8 atoms, 36 k-points, bands at 100 k-points): 6 s on 16 vCPUs (Intel Xeon).", "r²SCAN single point with band energies, 2 runs (8 atoms, 36 k-points): 9 s (bands at 15 k-points) and 25 s (bands at 46 k-points) on 4 vCPUs.", "r²SCAN+SOC single point with band energies (8 atoms, 36 k-points, with a search for the band edges over many further k-points): 14 s on 16 vCPUs (Intel Xeon).", "Together these used 10 vCPU-minutes."]}}